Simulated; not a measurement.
{"formula": "USi2", "space_group": "P6/mmm", "property": "electric field gradients and quadrupole couplings", "method": {"name": "r²SCAN", "program": "dft", "known_error": "In our tests on 74 crystals, none a known magnet or with a U, 83 quadrupole couplings lay typically 10% from the measured ones, but small ones can be far off, and in four salts with nearly degenerate d orbitals Fe's Mössbauer splittings were mostly 1.6 to 3 times too large."}, "notes": ["The gradients are for atoms at rest. Vzz is the tensor's principal value of largest size.", "Spin–orbit coupling is left out, which can move the gradients at and beside U. In our tests it moved some heavy elements' by next to nothing, and Bi's in Bi₂Se₃ by over half.", "The gradients are those of the magnetic state, whose order, uneven filling of the orbitals or slight distortion can give a site a gradient or an asymmetry that the structure's symmetry forbids. Where it makes a site's atoms differ, the largest is given.", "The remaining notes are on the crystal's structure and ground state.", "A partly filled 5f shell has several states in r²SCAN, and a calculation can end in one that is up to 0.1 eV per atom above the lowest, with another gap and another ranking of the magnetic orders. In our tests, r²SCAN's volumes for metals with moments on uranium ran from 4% too small to 7% too large.", "DFT can miss strong correlation in the 5f bands of uranium, so the real states at the Fermi level may be quite different.", "r²SCAN can give a metal moments that are too large, or that the real one lacks, and can choose the wrong order."], "caution": "The crystal's structure or ground state is in some doubt; see the notes after the results.", "values": {"sites": {"U": {"Vzz_1e21_V_per_m2": null}, "Si": {"Vzz_1e21_V_per_m2": -2.58, "asymmetry": 0.15, "Vzz_axis": "along c"}}}, "structure": {"cell": {"a": 4.017, "c": 3.986}, "sites": [["U", "1a", 0, 0, 0], ["Si", "2d", "1/3", "2/3", 0.5]], "relaxed_in": "r²SCAN", "starting_structure": "a measured one from the Crystallography Open Database"}, "ground_state": {"method": "r²SCAN", "program": "dft", "energy_above_hull_meV_per_atom": 0, "magnetic_order": "antiferromagnetic"}, "notes_on_the_results": {"notes": ["In 10²¹ V/m², Vzz comes out as +10.2 (asymmetry 0.41) at U. That isn't given as a value, since the f shell may be partly filled, and this calculation can't be relied on for which of its orbitals are filled.", "By Löwdin's projections, Si's p orbital along the axis of Vzz holds 1.05 electrons, and the two across it 0.87 each on average. These counts move charge from anions to cations, so they compare only between sites with like neighbours, and to about 0.03 electron. In our tests an imbalance of under 0.2 electron followed the gradient poorly.", "The remaining notes are on the crystal's structure and ground state.", "The ground state's moments on uranium are the spins alone, without the orbital moments that spin–orbit coupling brings. The real moments on uranium, and their order, may be quite different, and in many such metals they vanish.", "In its magnetic order, a distortion strains the crystal by up to 0.4%, which is averaged out in the structure that is given."]}, "run_times": {"this_property": ["r²SCAN single point with electric field gradients, 2 runs (12 atoms, spin-polarised): 46 s (392 k-points) and 99 s (864 k-points) on 16 vCPUs (AMD EPYC).", "r²SCAN single point (12 atoms, 2,000 k-points, spin-polarised): 3.3 min on 16 vCPUs (AMD EPYC).", "Together these used 91 vCPU-minutes."]}}